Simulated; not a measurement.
{"formula": "PdSi4P4", "space_group": "P1", "property": "dielectric response", "method": {"name": "r²SCAN perturbation theory, at 0 K", "program": "dft", "known_error": "In our tests against measurements, in r²SCAN, electronic permittivities were typically 5% off (81 crystals)."}, "notes": ["HSE06, or a U, can also open a gap in a crystal that is really a metal, and an insulator's response then doesn't apply to it."], "caution": "Some of these results are doubtful; see the notes after them.", "values": {"static_permittivity": null, "electronic_permittivity": null, "ionic_permittivity": null, "refractive_index": null, "principal_refractive_indices": null, "birefringence": null, "reflectance_below_the_gap": null, "electronic_polarisability_Å3_per_formula_unit": null, "static_permittivity_tensor": null, "electronic_permittivity_tensor": null, "born_charges_e": null, "infrared_active_frequencies_cm-1": null, "permittivity_that_each_adds": null, "other_optical_frequencies_cm-1": null, "highest_polar_longitudinal_frequency_cm-1": null}, "structure": {"cell": {"a": 5.108, "b": 5.97, "c": 6.155, "alpha": 88.27, "beta": 71.89, "gamma": 65.99}, "sites": [["Pd", "1a", 0, 0, 0], ["Si", "1a", 0.2781, 0.3645, 0.3948], ["Si", "1a", 0.4258, 0.6277, 0.8343], ["Si", "1a", 0.7023, 0.7688, 0.2094], ["Si", "1a", 0.8935, 0.0024, 0.6531], ["P", "1a", 0.2005, 0.036, 0.3043], ["P", "1a", 0.4102, 0.2887, 0.7112], ["P", "1a", 0.6371, 0.4297, 0.1046], ["P", "1a", 0.8118, 0.6793, 0.5453]], "relaxed_in": "r²SCAN", "starting_structure": "a calculated one from the Alexandria database"}, "ground_state": {"method": "r²SCAN", "program": "dft", "energy_above_hull_meV_per_atom": 47, "magnetic_order": "none"}, "notes_on_the_results": {"notes": ["No permittivity is given. In r²SCAN the crystal has no gap, so it screens a steady field completely.", "The crystal has no gap in r²SCAN, and a separate run found one of 0.28 eV in HSE06.", "The remaining notes are on the crystal's structure and ground state.", "The ground state's bands, in r²SCAN, touch or overlap only slightly, and that functional can close a real gap."]}}